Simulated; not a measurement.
{"formula": "InCl", "space_group": "Cmcm", "property": "band gap under pressure", "method": {"name": "r²SCAN+rVV10, from cells of slightly less and more volume with the shape and atoms relaxed, at 0 K", "program": "dft", "known_error": "In our tests of r²SCAN on nine mostly stiff crystals without moments, the gap's dE/d ln V was on average 1.0 eV from the measured one and its dE/dP 7 meV per GPa, though a soft crystal's error per GPa can be many times that."}, "notes": ["Its molecules, chains or layers are only weakly bound to one another, so the modulus, and any slope per GPa, is rough.", "The remaining notes are on the crystal's structure and ground state.", "The gap of a halide in r²SCAN+rVV10 is typically 25 to 35% too narrow, by our tests."], "structure": {"cell": {"a": 4.187, "b": 12.122, "c": 4.434}, "sites": [["In", "4c", 0, 0.1075, 0.25], ["Cl", "4c", 0, 0.3395, 0.25]], "relaxed_in": "r²SCAN+rVV10", "starting_structure": "a calculated one from the Materials Project"}, "values": {"gap_slope_with_pressure_meV_per_GPa": -285, "gap_slope_with_log_volume_eV": 5.77, "least_direct_gap_slope_with_log_volume_eV": 5.02, "hydrostatic_bulk_modulus_GPa": 20.2}, "ground_state": {"method": "r²SCAN+rVV10", "program": "dft", "energy_above_hull_meV_per_atom": 7, "band_gap_eV": 1.11, "magnetic_order": "none"}, "notes_on_the_results": {"notes": ["With 2% less and more volume (steps of 0.02 in ln V), and the shape and atoms relaxed, the pressure changes by +0.42 and −0.38 GPa, which is a bulk modulus of 20.2 GPa. Each 1% of volume changes a by 0.54%, b by 0.39% and c by 0.07%.", "The r²SCAN+rVV10 gap changes by −116 meV when squeezed and by +115 meV when stretched, so dE/d ln V is 5.77 eV and dE/dP is −285.5 meV per GPa.", "The least direct gap changes by −100 meV when squeezed and by +100 meV when stretched, so its dE/d ln V is 5.02 eV and its dE/dP is −248.1 meV per GPa."]}, "run_times": {"this_property": ["r²SCAN+rVV10 relaxation in a fixed cell, 8 runs (4 atoms, 324 k-points): from 8 s (1 step) to 20 s (4 steps) on 4 vCPUs (AMD EPYC), summing to 97 s.", "r²SCAN+rVV10 single point with band energies, 3 runs (4 atoms, bands at 68 k-points): from 6 s (100 k-points) to 6 s (72 k-points) on 4 vCPUs (AMD EPYC), summing to 18 s.", "Together these used 7.7 vCPU-minutes."]}}